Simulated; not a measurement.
{"formula": "Cu2Cd0.125Zn0.875GeS4", "space_group": "Pmn2_1", "property": "random alloy", "of": {"alloy": "Cu2Cd1-xZnxGeS4", "x": 0.875}, "method": {"name": "r²SCAN on a special quasirandom cell of 128 atoms, at 0 K and without the entropy of mixing; the gap is HSE06's without spin–orbit coupling, self-consistent on one k-point, plus what a dense mesh adds in the end members, and with degenerate band edges averaged", "program": "The DFT code, and icet 4.0 for the arrangement", "known_error": "In our tests on 80 compounds of Cu or Ag, HSE06 missed the measured gap by 0.35 eV on average, and was usually too narrow."}, "notes": ["A point with no name holds a band edge of an end member, and in the alloy may lie on a valley's slope.", "In our tests two codes' mixing energies differed by up to 1.3 meV per atom, which here would be 0.10 eV in the interaction parameter.", "The cell holds only 2 Cd atoms, so it is a rough stand-in for a random alloy, above all for the bowing.", "The distances are means over each shared site's 4 nearest atoms.", "Coordinates of k are in the reciprocal axes of the conventional cell."], "structure": {"cell": {"a": 7.449, "b": 6.489, "c": 6.186}, "sites": [["Cu", "4b", 0.2492, 0.1703, 0], [{"Cd": 0.125, "Zn": 0.875}, "2a", 0, 0.3436, 0.4928], ["Ge", "2a", 0, 0.6684, 0.9927], ["S", "2a", 0, 0.3415, 0.8759], ["S", "2a", 0, 0.6814, 0.3565], ["S", "4b", 0.2423, 0.8388, 0.8678]], "relaxed_in": "r²SCAN", "starting_structure": "one between the relaxed Cu2CdGeS4 and Cu2ZnGeS4, both begun in the structure of Cu2CdGeS4, which is a measured one from the Crystallography Open Database"}, "values": {"band_gap_eV": 1.76, "band_gap_with_spin_orbit_eV": 1.76, "gap_type": "direct", "valence_top_at": "Γ", "conduction_bottom_at": "Γ", "gaps_to_the_conduction_edge_at_other_points_eV": {"near k = (0, 0, 0.34)": 2.06}, "bowing_at_this_x_eV": 0.01, "end_members_gaps_in_this_structure_eV": {"Cu2CdGeS4": 1.68, "Cu2ZnGeS4": 1.77}, "mixing_energy_meV_per_atom": 1.6, "interaction_parameter_eV_per_shared_site": 0.118, "formation_energy_eV_per_atom": -0.554, "density_g_per_cm3": 4.43, "volume_Å3_per_atom": 18.69, "volume_above_vegards_law_percent": 0.0, "mean_nearest_neighbour_distances_Å": {"Cd–S": 2.52, "Zn–S": 2.35}}, "ground_state": {"method": "r²SCAN", "program": "dft", "energy_above_hull_meV_per_atom": 7}, "notes_on_the_results": {"notes": ["Among measured and predicted phases the hull is of Cu2ZnGeS4 (I-4) and Cu2CdGeS4 (Pmn2_1), and lies 5 meV per atom below the end members in this structure, from which the mixing energy is taken.", "The structure is the supercell's average, in Cu2CdGeS4's symmetry, and the atoms lie up to 0.16 Å from its sites. A learned potential took the relaxation's first steps, and DFT finished it.", "The formation energy is relative to fcc Cu, hcp Zn, hcp Cd, diamond Ge and orthorhombic S₈."]}, "run_times": {"this_property": ["r²SCAN single point (16 atoms, 36 k-points, spin-polarised): 7 s on 16 vCPUs (AMD EPYC).", "r²SCAN single point, 2 runs (16 atoms): 37 s (120 k-points) and 46 s (128 k-points) on 4 vCPUs (Intel Xeon 6975P-C).", "r²SCAN relaxation (16 atoms, 72 k-points, 4 steps): 25 s on 4 vCPUs (AMD EPYC 9R45).", "r²SCAN single point with band energies, 2 runs (16 atoms, 72 k-points): 19 s (bands at 4 k-points) and 41 s (bands at 95 k-points) on 4 vCPUs (AMD EPYC 9R45).", "The learned potential PET-MAD, first guess at the structure, which DFT may not use (16 atoms): 10 s on 4 vCPUs (AMD EPYC).", "r²SCAN single point, 7 runs (16 atoms): from 47 s (36 k-points, spin-polarised) to 65 s (192 k-points) on 4 vCPUs (Intel Xeon), summing to 6.5 min.", "r²SCAN relaxation, 2 runs (4 steps): 25 s (16 atoms, 72 k-points) and 3.2 min (128 atoms, 2×2×2 k-mesh) on 16 vCPUs (Intel Xeon).", "r²SCAN relaxation, 2 runs (16 atoms): 27 s (24 k-points, 5 steps) and 29 s (36 k-points, 2 steps) on 4 vCPUs (Intel Xeon).", "r²SCAN single point with band energies, 2 runs: 23 s (16 atoms, 96 k-points, bands at 95 k-points) and 37 s (128 atoms, 1 k-point, bands at 2 k-points) on 16 vCPUs (Intel Xeon).", "r²SCAN single point with band energies, 3 runs (16 atoms): from 26 s (8 k-points, bands at 3 k-points) to 44 s (96 k-points, bands at 4 k-points) on 4 vCPUs (Intel Xeon), summing to 97 s.", "The learned potential PET-MAD, relaxations of the shaken end members, with the choice of their supercell (128 atoms): 41 s on 4 vCPUs (AMD EPYC).", "HSE06 single point with band energies, 4 runs (16 atoms, bands at 3 k-points): from 46 s (8 k-points) to 69 s (54 k-points) on 16 vCPUs (Intel Xeon), summing to 3.8 min.", "icet and the learned potential PET-MAD, search for a special quasirandom structure, and its relaxation to start DFT from (128 atoms): 30 s on 4 vCPUs (AMD EPYC).", "r²SCAN+SOC single point with band energies, 2 runs (16 atoms, 8 k-points, bands at 3 k-points): 73 to 83 s each on 4 vCPUs (Intel Xeon).", "HSE06 single point with unfolded bands (128 atoms, 1 k-point, bands at 2 k-points): 58 min on 32 vCPUs (Intel Xeon).", "Together these used 34 vCPU-hours.", "Its runs, timed or not, include those on its pure end members."]}}